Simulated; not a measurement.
{"formula": "Co2Sn5", "space_group": "C2/c", "property": "electric field gradients and quadrupole couplings", "method": {"name": "r²SCAN", "program": "dft", "known_error": "In our tests on 74 crystals, 83 quadrupole couplings of various elements lay typically 10% from the measured ones, and within 25% four times in five, though small ones can be far off."}, "notes": ["The gradients are for atoms at rest. Vzz is the tensor's principal value of largest size. A coupling is the size of eQVzz/h, for the isotope's tabulated quadrupole moment Q (Stone, IAEA, INDC(NDS)-0833, 2021). A site's number counts its element's sites in the structure's order.", "Spin–orbit coupling is left out, which can move the gradients at and beside Sn. In our tests it moved some heavy elements' by next to nothing, and Bi's in Bi₂Se₃ by over half.", "The remaining notes are on the crystal's structure and ground state.", "r²SCAN puts the magnetic metals Cr, Fe and Co too low in energy beside many of their compounds, so one that has been made can seem unstable, most of all where that element is among its competing phases. r²SCAN puts grey tin, the reference for Sn, about 0.1 eV per atom too far below white tin, the metal (against the real difference in Mehl et al., arXiv:2010.07168). So a metal's formation energy can be about 0.1 eV too high for each Sn atom, as our fit to measured intermetallics also finds, with a wide scatter. That changes its energy above the hull only where elemental Sn is a competing phase."], "caution": "Some of these results are doubtful; see the notes after them.", "structure": {"cell": {"a": 13.711, "b": 6.498, "c": 6.428, "beta": 102.79}, "sites": [["Co", "8f", 0.111, 0.2328, 0.0988], ["Sn", "4e", 0, 0.94, 0.25], ["Sn", "8f", 0.0894, 0.3923, 0.4528], ["Sn", "8f", 0.2124, 0.1087, 0.7913]], "relaxed_in": "r²SCAN", "starting_structure": "a calculated one from the Alexandria database"}, "values": {"sites": {"Co": {"Vzz_1e21_V_per_m2": 3.28, "asymmetry": 0.2, "Vzz_axis": "at 27° to its shortest bond (to Sn)", "isotope": "59Co", "quadrupole_coupling_size_MHz": 33.3, "highest_NQR_line_MHz": 7.1}, "Sn1": {"Vzz_1e21_V_per_m2": -7.62, "asymmetry": 0.63}, "Sn2": {"Vzz_1e21_V_per_m2": -15.2, "asymmetry": 0.23}, "Sn3": {"Vzz_1e21_V_per_m2": -12.7, "asymmetry": 0.84}}}, "ground_state": {"method": "r²SCAN", "program": "dft", "energy_above_hull_meV_per_atom": 179, "magnetic_order": "none"}, "notes_on_the_results": {"notes": ["By Löwdin's projections, Co's d orbitals hold 8.08 electrons, and dxy + dx²−y² − (dxz + dyz)/2 − dz² is +0.08, with z along the axis of Vzz. These counts move charge from anions to cations, so they compare only between sites with like neighbours, and to about 0.03 electron. A positive imbalance makes Vzz more positive, but uneven p orbitals, which aren't counted, often outweigh it.", "At Sn1, Sn2 and Sn3, a coarser mesh of k-points may change the gradient by up to a quarter, or by 0.04 × 10²¹ V/m² where it is small.", "Where the asymmetry is near 1, Vzz's sign and axis say little."]}, "run_times": {"this_property": ["r²SCAN single point with electric field gradients, 2 runs (14 atoms): 18 s (360 k-points) and 35 s (720 k-points) on 16 vCPUs (AMD EPYC).", "r²SCAN single point (14 atoms, 360 k-points): 29 s on 16 vCPUs (AMD EPYC).", "Together these used 22 vCPU-minutes."]}}